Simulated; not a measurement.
{"formula": "Zr6IrAs2", "space_group": "P-62m", "property": "electric field gradients and quadrupole couplings", "method": {"name": "r²SCAN", "program": "dft", "known_error": "These runs use's own PAW data, which differ from the ground state's."}, "notes": ["The gradients are for atoms at rest. Vzz is the tensor's principal value of largest size. A coupling is the size of eQVzz/h, for the isotope's tabulated quadrupole moment Q (Stone, IAEA, INDC(NDS)-0833, 2021). A site's number counts its element's sites in the structure's order.", "Spin–orbit coupling is left out, which can move the gradients at and beside Ir. In our tests it moved some heavy elements' by next to nothing, and Bi's in Bi₂Se₃ by over half."], "caution": "Some of these results are doubtful; see the notes after them.", "structure": {"cell": {"a": 7.584, "c": 3.624}, "sites": [["Zr", "3f", 0.4137, 0, 0], ["Zr", "3g", 0.7435, 0, 0.5], ["Ir", "1a", 0, 0, 0], ["As", "2d", "1/3", "2/3", 0.5]], "relaxed_in": "r²SCAN", "starting_structure": "a calculated one from the Alexandria database"}, "values": {"sites": {"Zr1": {"Vzz_1e21_V_per_m2": -5.33, "asymmetry": 0.74, "isotope": "91Zr", "quadrupole_coupling_size_MHz": 22.7, "highest_NQR_line_MHz": 6.26}, "Zr2": {"Vzz_1e21_V_per_m2": -5.29, "asymmetry": 0.47, "isotope": "91Zr", "quadrupole_coupling_size_MHz": 22.5, "highest_NQR_line_MHz": 6.5}, "Ir": {"Vzz_1e21_V_per_m2": 41.7, "asymmetry": 0.0, "Vzz_axis": "along c", "isotope": "191Ir", "quadrupole_coupling_size_MHz": 823, "highest_NQR_line_MHz": 412}, "As": {"Vzz_1e21_V_per_m2": -0.76, "asymmetry": 0.0, "isotope": "75As", "quadrupole_coupling_size_MHz": 5.73, "highest_NQR_line_MHz": 2.87}}}, "ground_state": {"method": "r²SCAN", "program": "dft", "energy_above_hull_meV_per_atom": 19, "magnetic_order": "none"}, "notes_on_the_results": {"notes": ["By Löwdin's projections in the DFT code, Ir's d orbitals hold 7.90 electrons, and dxy + dx²−y² − (dxz + dyz)/2 − dz² is +0.05, with z along the axis of Vzz. These counts move charge from anions to cations, so they compare only between sites with like neighbours, and to about 0.03 electron. A positive imbalance makes Vzz more positive, but uneven p orbitals, which aren't counted, often outweigh it.", "The gradient at Ir is less sure than the known error says.", "At Zr1, Zr2 and As, a coarser mesh of k-points may change the gradient by up to a quarter, or by 0.04 × 10²¹ V/m² where it is small."]}, "run_times": {"this_property": ["r²SCAN single point with electric field gradients (9 atoms, 2,783 k-points): 3.3 min on 4 vCPUs (Intel Xeon).", "r²SCAN single point with electric field gradients on a coarser k-mesh as a check (9 atoms, 1,458 k-points): 60 s on 4 vCPUs (Intel Xeon).", "r²SCAN single point (9 atoms, 686 k-points): 31 s on 4 vCPUs (AMD EPYC).", "Together these used 19 vCPU-minutes."]}}